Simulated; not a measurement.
{"formula": "MgZrRh4Zn2", "space_group": "P4/mmm", "property": "orbital make-up of the electronic states", "method": {"name": "r²SCAN, with Löwdin's projections of the states", "program": "our DFT code", "known_error": "In our tests on 61 crystals, our DFT code and VASP agreed within 0.05 eV on a centre and 1 point on a share nine times in ten, but another choice of orbitals often changes a share by 10 to 60% of itself, and typically moves a centre by 0.1 eV, or by 0.3 for an early metal's d and 0.7 for a metal's p."}, "notes": ["Our DFT code projects the states on free atoms' orbitals, made orthogonal by Löwdin's method, and our own script averages over energy, so counts and shares are approximate.", "A shell's centre is the mean energy of the middle 80% of its filled states, over all its element's atoms, and its marks are the means around their 10% and 90% points. Its count includes its share of the bonds, so a formally empty shell has one too.", "In our tests against measurement (in arXiv:1505.05245 and arXiv:2007.11150), r²SCAN put the d states of Zn and Cd 1.6 to 3.2 eV too high.", "Energies are from the Fermi level, and states are counted down to −12 eV, or −17 for Zr 4d and Zn 3d. A shell may have gaps between its marks, so its centre is a mean and needn't be a level. Weight in a distant band can pull a mark far out, and the centre too.", "Densities of states are of both spins, and are converged to about 5%, except beside narrow peaks and in dips. Those at the Fermi level are averaged over about 0.1 eV, so beside a steep edge they take in its tail.", "The rest of the states lies in shells that aren't named, such as most elements' outer s, or in no orbital, as between the atoms. Most metals' empty p shells aren't projected on, so their neighbours' counts and shares take in part of that weight."], "values": {"filled_shells": {"Zr 4d": {"electrons_per_atom": 3.0, "centre_eV": -2.88, "lower_mark_eV": -5.3, "upper_mark_eV": -0.8}, "Rh 4d": {"electrons_per_atom": 8.6, "centre_eV": -2.18, "lower_mark_eV": -4.1, "upper_mark_eV": -0.8}, "Zn 3d": {"electrons_per_atom": 10.0, "centre_eV": -6.76, "lower_mark_eV": -6.9, "upper_mark_eV": -6.2}}, "states_at_the_fermi_level_per_eV_per_atom": 0.35, "mean_states_per_eV_per_atom_in_ranges_from_the_fermi_level": {"−1.5 to 0 eV": 1.12, "−0.3 to 0 eV": 0.42, "0 to 0.3 eV": 0.32, "0 to 1.5 eV": 0.26}, "shares_at_the_fermi_level_percent": {"Rh 4d": 60, "Zr 4d": 11, "Zn 3d": 1, "the rest": 29}, "states_at_the_fermi_level_per_eV_per_atom_of_its_element": {"Zr 4d": 0.31, "Rh 4d": 0.42, "Zn 3d": 0.01}}, "structure": {"cell": {"a": 4.354, "c": 6.166}, "sites": [["Mg", "1a", 0, 0, 0], ["Zr", "1d", 0.5, 0.5, 0.5], ["Rh", "4i", 0, 0.5, 0.2443], ["Zn", "1b", 0, 0, 0.5], ["Zn", "1c", 0.5, 0.5, 0]], "relaxed_in": "r²SCAN", "starting_structure": "a calculated one from the Open Quantum Materials Database"}, "ground_state": {"method": "r²SCAN", "program": "our DFT code", "energy_above_hull_meV_per_atom": 0, "magnetic_order": "none"}, "notes_on_the_results": {"notes": ["Within 1.5 eV of the Fermi level the density of states, per eV and atom and averaged over about 0.1 eV, is highest (1.88) at −1.40 eV. It stays above half of that from −2.08 to −0.58 eV, which reaches beyond those 1.5 eV. Within 1.5 eV of the Fermi level it is lowest (0.16) at +0.70 eV."]}, "run_times": {"this_property": ["Our DFT code, r²SCAN single point with density of states (8 atoms, 384 k-points, 2,475-point k-mesh for the density of states): 44 s on 4 vCPUs (AMD EPYC)."]}}